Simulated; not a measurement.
{"fragment": "chd", "formula": "C6H8", "abbreviations": {"chd": "1,3-cyclohexadiene, C6H8"}, "face": "Ni(111)", "about": "Part of a network of reactions for the thermal atomic layer deposition of Ni on itself. The slab was cut from the crystal at rev-vdW-DF2's lattice (a = 3.497 Å), and is 6.1 Å thick, with its lowest 50% of atoms held. It's a magnet in rev-vdW-DF2, with up to 0.7 μB on an atom, and the learned potentials that proposed its structures take no spin. In rev-vdW-DF2's tests of this slab with Cl, CO and an adatom, a finer k-mesh than the energies' moved an energy of adsorption by up to 0.01 eV (0.8%), a wider cell (where the site was the same) by 0.007 eV (0.4%), and more held layers by 0.01 eV (0.6%), where the percentages are of those energies' mean size. r²SCAN+rVV10 makes the clean slab a stronger magnet than rev-vdW-DF2 does (0.81 μB an atom against 0.65), and can stand apart on it: counted from CH₄ and H₂, it puts a C atom 0.48 eV higher, against at most 0.13 on the pure metals without spin.", "method": "Plane-wave PAW DFT. rev-vdW-DF2 made the structures and vibrations, from starts that learned potentials proposed, and r²SCAN+rVV10, optB88-vdW and RPBE are single points on those structures. optB88-vdW is close kin to rev-vdW-DF2, so their agreement shows little, and RPBE has no dispersion, so it binds large fragments too weakly. A star marks what is adsorbed. Each fragment is alone in its cell on a clean face, where a film that grows is crowded and rough. Energies are electronic, with no zero-point energy unless they say so. The slab is Ni64, with its lowest 32 atoms held, in a cell of 0.85 nm² by 22.5 Å, with a dipole correction. Its k-mesh is 2×2 shifted for structures and 3×3 shifted for energies, which are extrapolated from a Gaussian smearing of 0.2 eV. Each energy had a search for lower electronic states. rev-vdW-DF2's also tested for a magnet, and the other methods have spin only where it found one. Free molecules and solids were relaxed in rev-vdW-DF2 too, in cells and meshes of their own, and each method has one cutoff for them and the slab. Atoms count as bonded within 1.22 times the sum of their covalent radii plus 0.1 Å, and hollows of different stacking aren't told apart. Wavenumbers are with the slab held still, so by the reduced mass the stretch of a bond to one of its atoms is too low, by up to about half where that atom is much the lighter.", "search": "The learned potential PET-MAD relaxed 112 starts, which were made by docking it at random sites. It then tried 96 changes to the lowest. Another learned potential relaxed 144 more starts. DFT relaxed 5 of the proposed structures.", "known_errors": ["Against 9 binding energies of H, O and small molecules on Ru, Rh and Ir, derived from measurements, the mean absolute error was 0.33 eV (29% of the mean size) in rev-vdW-DF2, 0.49 (43%) in r²SCAN+rVV10, 0.33 (29%) in optB88-vdW and 0.29 (25%) in RPBE. In rev-vdW-DF2, all of them were too strong. RPBE's error is mostly that of NH₃ and two alkanes, which it binds too weakly or not at all. In rev-vdW-DF2, 7 differences between them of over 0.2 eV (0.61 on average) were 25% off, and 100% had the right sign. So rev-vdW-DF2 missed our pass mark (0.2 eV and 25%, with differences under 50% off and 85% right in sign). Trends between faces are barely tested. No measured case had a halogen, a precursor or a large ligand, or was on Mo or a compound.", "A random 75 early fragments were searched again, about three times as hard and from another seed. In rev-vdW-DF2 that found a state over 0.1 eV lower (3% of a mean formation energy) in 6 of them, by at most 0.8 eV. The larger ones among them had had about 50 to 65 starts on PET-MAD, where later ones have 112."], "first_starts_that_became_something_else_on_PET-MAD": {"cyclo[CCH2CH2CHCHCH]* + H*": 7, "cyclo[CCHCH2CH2CHCH]* + H*": 6, "cyclo[CH(CH)CH2CH2CHCH]*": 3, "cyclo[CCCHCH2CH2CH]* + 2 H*": 1}, "adsorption_energy_eV": {"reaction": "chd(g) → chd*", "rev-vdW-DF2": -1.8, "r²SCAN+rVV10": -1.96, "optB88-vdW": -1.71, "RPBE": -0.13, "range": "1.83 eV, 131% of their mean size (0.25 eV without RPBE)", "signs": "agree"}, "formation_energy_eV": {"reaction": "6 CH4(g) → chd* + 8 H2(g)", "rev-vdW-DF2": 4.75, "r²SCAN+rVV10": 5.44, "optB88-vdW": 4.79, "RPBE": 7.14, "range": "2.39 eV, 43% of their mean size (0.69 eV without RPBE)", "signs": "agree"}, "desorption": {"about": "Whole, by detailed balance with an ideal gas, assuming that every collision sticks with no barrier, on 15 sites a nm². It may react sooner. The adsorbate's atoms vibrate harmonically on a rigid slab, with imaginary modes and those under 50 cm⁻¹ raised to that, which understates the entropy of what is loosely bound.", "°C": [200, 300, 400], "rev-vdW-DF2_zero_point_change_on_adsorbing_eV": -0.04, "free_energy_of_adsorption_at_10_Pa_eV": {"rev-vdW-DF2": [-0.5, -0.22, 0.05], "r²SCAN+rVV10": [-0.66, -0.38, -0.11], "optB88-vdW": [-0.41, -0.13, 0.14]}, "log10_rate_constant_per_s": {"rev-vdW-DF2": [-1.3, 2.0, 4.3], "r²SCAN+rVV10": [-3.0, 0.6, 3.1], "optB88-vdW": [-0.4, 2.7, 4.9], "range": [2.6, 2.1, 1.8]}, "unbound_at_this_structure_or_too_weakly_bound_for_a_rate_in": ["RPBE"]}, "in_rev-vdW-DF2": {"bonded": "C to 1 Ni (×4)", "bonds_to_the_slab_Å": {"C1–Ni(s)": [2.07], "C3–Ni(s)": [2.07], "C5–Ni(s)": [2.0], "C13–Ni(s)": [2.06]}, "own_bonds_Å": {"C1–C3": 1.45, "C3–C5": 1.46, "C5–C7": 1.52, "C7–C10": 1.53, "C1–C13": 1.43, "C10–C13": 1.52}, "bader_charge_e": -0.24, "bader_charges_e": {"C1": -0.11, "C3": -0.14, "C5": -0.1, "C7": 0.05, "C10": 0.03, "C13": -0.12}, "work_function_eV": {"clean": 5.33, "with_it": 4.16}, "d_band_centre_of_the_bonded_atoms_when_clean_eV": -1.46, "moment_of_the_cell_μB": {"clean": 41.45, "with_it": 40.17}, "largest_move_of_a_slab_atom_Å": 0.2, "wavenumbers_cm-1": "61 87 94 190 225 304 327 394 492 512 536 694 720 776 812 852 873 884 924 975 985 1048 1083 1117 1127 1193 1233 1281 1307 1346 1360 1389 1418 1433 2553 2865 2918 2933 2967 2977 3001 3026", "poses_and_their_eV_above_it_on_the_structures_mesh": [["C to 1 Ni (×4)", 0.0], ["C to 1 Ni (×4)", 0.02]], "structure_Å": "C1 0.00 0.00 2.08; H2 1.02 -0.35 2.29; C3 -0.22 1.43 1.98; H4 0.60 2.10 2.27; C5 -1.59 1.92 2.11; H6 -1.66 2.98 2.36; C7 -2.52 1.06 2.96; H8 -2.19 1.19 4.01; H9 -3.55 1.42 2.89; C10 -2.46 -0.43 2.62; H11 -2.75 -1.03 3.50; H12 -3.28 -0.69 1.89; C13 -1.09 -0.91 2.16; H14 -0.85 -1.94 2.41; Ni(s) -0.65 -0.52 0.18; Ni(s) 0.54 1.70 0.08; Ni(s) -1.91 1.76 0.14"}, "run_times": ["a search for a fragment's poses with the learned potential PET-MAD (78 atoms): 805 s on 16 vCPUs (AMD EPYC).", "relaxations with a learned potential, and not DFT (78 atoms): 24 s on one shared H100.", "rev-vdW-DF2 relaxation of a slab, 6 runs (64 to 78 atoms): 78 to 549 s each on 16 vCPUs (AMD EPYC).", "rev-vdW-DF2 single point on a slab, with a search for lower electronic states, 3 runs (64 to 78 atoms): 145 to 199 s each on 16 vCPUs (AMD EPYC, Intel Xeon).", "r²SCAN+rVV10 single point on a slab, with a search for lower electronic states, 2 runs (64 to 78 atoms): 467 to 550 s each on 16 vCPUs (AMD EPYC, Intel Xeon).", "optB88-vdW single point on a slab, with a search for lower electronic states, 2 runs (64 to 78 atoms): 158 to 402 s each on 16 vCPUs (AMD EPYC, Intel Xeon).", "RPBE single point on a slab, with a search for lower electronic states, 2 runs (64 to 78 atoms): 205 to 316 s each on 16 vCPUs (AMD EPYC, Intel Xeon).", "rev-vdW-DF2 force constants of an adsorbate by finite differences in the DFT code, 3 runs (78 atoms): 606 to 1,288 s each on 16 vCPUs (AMD EPYC, Intel Xeon)."]}